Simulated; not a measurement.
{"formula": "RuSb", "space_group": "Pnma", "property": "shifts of the vibrations at Γ with pressure", "method": {"name": "harmonic modes at Γ, from force constants by perturbation theory in r²SCAN, in cells with 2% less and more volume, with the shape and atoms relaxed", "program": "The DFT code, with our own scripts for the modes and their slopes", "known_error": "In our only test on a metal, Sb, the slope was nearly twice the measured one, while in 14 insulators without moments, half of 62 measured slopes, all under 10 cm⁻¹ per GPa, were met within 0.4."}, "notes": ["A Grüneisen parameter is −d ln ν/d ln V, and a slope is that times the frequency over the bulk modulus, both at zero pressure and 0 K.", "In our tests, two codes' Grüneisen parameters differed by up to 0.15 for lines above 170 cm⁻¹, and mostly by up to 0.4 for those from 90 to 150, and none under 90 was compared. For a line near 90 cm⁻¹ that pressure softens fast, they were −5.9 and −4.4.", "In our tests on 20 non-magnetic metals in r²SCAN, 1.5 times the k-points along each axis changed the highest line's Grüneisen parameter by 3% or less in 18, and by 10 and 14% in the other two.", "The k-points can move a metal's low modes far: in our tests a denser mesh raised one by half in one metal, and made a large imaginary one real in another.", "The values leave out spin–orbit coupling."], "caution": "Some of these results are doubtful; see the notes after them.", "values": {"highest_mode_slope_cm-1_per_GPa": 2.9, "highest_mode_gruneisen_parameter": 1.91, "least_gruneisen_parameter_of_modes_from_50_cm-1": 1.4, "modes": [{"frequency_cm-1": 84, "symmetry": "B1g", "allowed_in": "Raman", "gruneisen_parameter": 1.8, "slope_cm-1_per_GPa": 1.0, "kinetic_energy_and_motion": "Ru 51%, Sb 49%"}, {"frequency_cm-1": 112, "symmetry": "Ag", "allowed_in": "Raman", "gruneisen_parameter": 2.6, "slope_cm-1_per_GPa": 1.9, "kinetic_energy_and_motion": "Sb 52%, Ru 48%"}, {"frequency_cm-1": 123, "symmetry": "Ag", "allowed_in": "Raman", "gruneisen_parameter": 2.7, "slope_cm-1_per_GPa": 2.2, "kinetic_energy_and_motion": "Ru 74%, Sb 26%"}, {"frequency_cm-1": 125, "symmetry": "B1u", "allowed_in": "infrared", "gruneisen_parameter": 2.1, "slope_cm-1_per_GPa": 1.7, "kinetic_energy_and_motion": "Sb 88%"}, {"frequency_cm-1": 126, "symmetry": "B2g", "allowed_in": "Raman", "gruneisen_parameter": 2.2, "slope_cm-1_per_GPa": 1.8, "kinetic_energy_and_motion": "Sb 79%, Ru 21%"}, {"frequency_cm-1": 128, "symmetry": "Au", "allowed_in": "neither Raman nor infrared", "gruneisen_parameter": 2.8, "slope_cm-1_per_GPa": 2.3, "kinetic_energy_and_motion": "Ru 80%, Sb 20%"}, {"frequency_cm-1": 137, "symmetry": "B3u", "allowed_in": "infrared", "gruneisen_parameter": 2.0, "slope_cm-1_per_GPa": 1.8, "kinetic_energy_and_motion": "Ru 91%"}, {"frequency_cm-1": 145, "symmetry": "B3g", "allowed_in": "Raman", "gruneisen_parameter": 3.1, "slope_cm-1_per_GPa": 2.9, "kinetic_energy_and_motion": "Ru 50%, Sb 50%"}, {"frequency_cm-1": 159, "symmetry": "Ag", "allowed_in": "Raman", "gruneisen_parameter": 2.2, "slope_cm-1_per_GPa": 2.2, "kinetic_energy_and_motion": "Sb 79%, Ru 21%"}, {"frequency_cm-1": 162, "symmetry": "Au", "allowed_in": "neither Raman nor infrared", "gruneisen_parameter": 1.4, "slope_cm-1_per_GPa": 1.5, "kinetic_energy_and_motion": "Sb 80%, Ru 20%"}, {"frequency_cm-1": 166, "symmetry": "B3u", "allowed_in": "infrared", "gruneisen_parameter": 2.5, "slope_cm-1_per_GPa": 2.8, "kinetic_energy_and_motion": "Sb 57%, Ru 43%; stretches Ru–Sb"}, {"frequency_cm-1": 176, "symmetry": "B2g", "allowed_in": "Raman", "gruneisen_parameter": 2.24, "slope_cm-1_per_GPa": 2.5, "kinetic_energy_and_motion": "Ru 73%, Sb 27%"}, {"frequency_cm-1": 176, "symmetry": "B3g", "allowed_in": "Raman", "gruneisen_parameter": 1.8, "slope_cm-1_per_GPa": 2.1, "kinetic_energy_and_motion": "Sb 50%, Ru 50%"}, {"frequency_cm-1": 192, "symmetry": "B2g", "allowed_in": "Raman", "gruneisen_parameter": 2.28, "slope_cm-1_per_GPa": 2.8, "kinetic_energy_and_motion": "Sb 70%, Ru 30%"}, {"frequency_cm-1": 200, "symmetry": "B2u", "allowed_in": "infrared", "gruneisen_parameter": 2.05, "slope_cm-1_per_GPa": 2.7, "kinetic_energy_and_motion": "Ru 55%, Sb 45%; stretches Ru–Sb"}, {"frequency_cm-1": 201, "symmetry": "B3u", "allowed_in": "infrared", "gruneisen_parameter": 1.83, "slope_cm-1_per_GPa": 2.4, "kinetic_energy_and_motion": "Sb 79%, Ru 21%; stretches Ru–Sb"}, {"frequency_cm-1": 203, "symmetry": "Ag", "allowed_in": "Raman", "gruneisen_parameter": 2.35, "slope_cm-1_per_GPa": 3.1, "kinetic_energy_and_motion": "Ru 57%, Sb 43%; stretches Ru–Sb"}, {"frequency_cm-1": 205, "symmetry": "B1g", "allowed_in": "Raman", "gruneisen_parameter": 2.33, "slope_cm-1_per_GPa": 3.1, "kinetic_energy_and_motion": "Sb 51%, Ru 49%; stretches Ru–Sb"}, {"frequency_cm-1": 205, "symmetry": "B1u", "allowed_in": "infrared", "gruneisen_parameter": 1.98, "slope_cm-1_per_GPa": 2.6, "kinetic_energy_and_motion": "Ru 62%, Sb 38%; stretches Ru–Sb"}, {"frequency_cm-1": 232, "symmetry": "B2g", "allowed_in": "Raman", "gruneisen_parameter": 2.04, "slope_cm-1_per_GPa": 3.1, "kinetic_energy_and_motion": "Ru 76%, Sb 24%; stretches Ru–Sb"}, {"frequency_cm-1": 236, "symmetry": "B1u", "allowed_in": "infrared", "gruneisen_parameter": 1.91, "slope_cm-1_per_GPa": 2.9, "kinetic_energy_and_motion": "Ru 80%, Sb 20%; stretches Ru–Sb"}], "bulk_modulus_GPa": 154, "percent_change_of_axes_for_1_percent_of_volume": {"a": 0.1, "b": 0.52, "c": 0.38}}, "structure": {"cell": {"a": 5.884, "b": 3.808, "c": 6.606}, "sites": [["Ru", "4c", 0.0049, 0.25, 0.2077], ["Sb", "4c", 0.2007, 0.25, 0.5819]], "relaxed_in": "r²SCAN", "starting_structure": "a measured one from the Crystallography Open Database"}, "ground_state": {"method": "r²SCAN", "program": "dft", "energy_above_hull_meV_per_atom": 65, "magnetic_order": "none"}, "notes_on_the_results": {"notes": ["If it's really a metal, free electrons largely hide the infrared lines.", "A separate calculation of its harmonic spectrum, by frozen waves, found no imaginary mode at its own wavevectors."]}, "run_times": {"this_property": ["r²SCAN relaxation in a fixed cell, 8 runs (8 atoms, 600 k-points): from 7 s (3 steps) to 26 s (4 steps) on 16 vCPUs, summing to 2.4 min.", "r²SCAN DFPT Γ-point phonons with their ground state, 3 runs (8 atoms, 600 k-points): 5.2 to 10 min each on 16 vCPUs, summing to 23 min.", "Together these used 6.7 vCPU-hours."]}}